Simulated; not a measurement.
{"material": "monolayer InSe on NbSe₂", "family": "contacts to monolayer semiconductors", "design": {"channel": "InSe", "contact": "NbSe2", "face": null}, "system": "monolayer InSe on NbSe₂", "channel": "InSe", "contact": "NbSe₂", "contact_structure": "2H", "contact_face": "(0001)", "method": "One unstrained sheet on a slab of the contact, relaxed in r²SCAN+rVV10 by our DFT code, with 0.1 eV of Gaussian smearing, from a structure that the learned potential PET-MAD had chosen and relaxed. The free sheet's HSE06 band edges, with spin–orbit shifts from r²SCAN in VASP, are placed by the electrostatic potential at the sheet's innermost atoms. The values are the cells' weighted mean.", "check_against_measurements": {"summary": "Against published spectra of 18 monolayers on clean conductors (such as those of Bruix et al.), hole barriers were 0.20 eV off (root mean square, and 0.64 at worst), and the change from one channel to another 0.13 eV off, while three monolayer transistors' electron barriers (Xing et al. and Liu et al.) were 0.16 to 0.63 eV under the calculated ones. The change from one contact to another is much less sure: in those spectra it was 0.23 eV off, no better than predicting no change (0.20), and in devices, mostly of thicker flakes that were calculated as one sheet, it was 0.34 eV off against 0.42, a gain that rests on one laboratory's series, with only 5 of 14 large calculated changes measured at half their size or more. One more measured contact gave no result, as its relaxation didn't settle. A later comparison, with one spectrum each of MoSSe, WSSe, PtTe₂, phosphorene, arsenene and PbI₂ (such as that of Sakano et al.), was worse: their hole barriers were 0.38 eV off (0.73 for phosphorene), and a change of channel 0.41 eV, against 0.73 for predicting none. Beyond those, only the dichalcogenides of Mo and W, PtSe₂, InSe and GaSe were compared. The other properties, the metallic compounds and most of the other contacts weren't.", "properties": {"electron barrier": {"bar": "missed, with an error of 0.23 eV in a change of contact in spectra, against 0.20 for predicting no change, though it met the bar in devices and, over all the spectra, for a change of channel", "least_change_taken_as_resolved": "0.45 eV"}, "hole barrier": {"bar": "missed, with an error of 0.23 eV in a change of contact in spectra, against 0.20 for predicting no change, though it met the bar in devices and, over all the spectra, for a change of channel", "least_change_taken_as_resolved": "0.45 eV"}}, "failed": {"a barrier's change between two contacts, against spectra": "an error in a change of 0.23 eV, against a bar of 0.40 and 0.20 for predicting no change, though it beat that against devices"}}, "limits": "This is an ideal, clean and static contact to an undoped sheet, unlike a metal that is evaporated straight onto one. The free sheet's edges are moved rigidly, which leaves out the contact's screening of the gap and the mixing of their states. Barriers read from transistors can be far lower. Only pure Fe, Co and Ni have spin, and no charge density wave is looked for. The sheet can shift one thin slab's work function by up to about 0.3 eV.", "definitions": "The electron barrier is the sheet's conduction edge less the Fermi level, and the hole barrier the Fermi level less its valence edge. The spacing is between the two facing planes of atoms. The work of separation parts the two without letting either relax.", "free_sheet": {"structure": "GaSe type", "lattice_A": [4.007, 4.007], "ionisation_energy_eV": 6.473, "electron_affinity_eV": 4.061}, "values": {"electron_barrier_eV": 1.529, "hole_barrier_eV": 0.883, "work_function_of_slab_underside_eV": 5.801, "vacuum_level_change_on_adding_sheet_eV": -0.207, "rigid_work_of_separation_J_per_m2": 0.249, "spacing_between_outer_planes_A": 3.38}, "cells": [{"contact_thickness": "2 layers", "contact_strains": [0.0012, 0.0012], "area_A2": 41.72, "weight": 1, "values": {"electron_barrier_eV": 1.529, "hole_barrier_eV": 0.883, "work_function_of_slab_underside_eV": 5.801, "vacuum_level_change_on_adding_sheet_eV": -0.207, "rigid_work_of_separation_J_per_m2": 0.249, "spacing_between_outer_planes_A": 3.38}, "largest_force_eV_per_A": 0.02, "structure_from_learned_potential": {"cell_A": [[0.0, 6.941, 0.0], [-6.011, -3.47, 0.0], [0.0, 0.0, 32.331]], "symbols": ["In", "In", "Se", "Se", "In", "In", "Se", "Se", "In", "In", "Se", "Se", "Se", "Se", "Se", "Se", "Nb", "Nb", "Nb", "Nb", "Se", "Se", "Se", "Se", "Se", "Se", "Se", "Se", "Nb", "Nb", "Nb", "Nb", "Se", "Se", "Se", "Se"], "positions_A": [[-9.904, 3.513, 24.029], [-9.9, 3.508, 21.226], [-9.895, 5.823, 25.327], [-9.923, 5.836, 19.975], [-5.899, 3.513, 24.065], [-5.898, 3.509, 21.275], [-5.898, 5.838, 25.328], [-5.894, 5.801, 19.973], [-7.901, 6.985, 24.027], [-7.898, 6.983, 21.223], [-7.91, 9.291, 25.331], [-7.88, 9.306, 19.966], [0.006, 3.494, 16.671], [-2.979, 1.728, 16.67], [0.01, 0.003, 16.713], [-3.012, -1.742, 16.683], [-0.972, 1.723, 15.018], [-3.996, -0.003, 15.01], [-0.998, 5.234, 15.022], [-4.018, 3.469, 15.022], [0.0, 3.483, 13.364], [-2.992, 1.739, 13.364], [0.008, 0.002, 13.347], [-3.004, -1.741, 13.359], [-5.009, -1.735, 10.321], [-2.004, 0.0, 10.321], [-5.009, 1.735, 10.321], [-2.004, 3.47, 10.321], [-1.002, 1.735, 8.668], [-4.007, 0.0, 8.668], [-1.002, 5.205, 8.668], [-4.007, 3.47, 8.668], [-5.009, -1.735, 7.0], [-2.004, 0.0, 7.0], [-5.009, 1.735, 7.0], [-2.004, 3.47, 7.0]]}, "structure_after_dft": {"cell_A": [[0.0, 6.941, 0.0], [-6.011, -3.47, 0.0], [0.0, 0.0, 32.331]], "symbols": ["In", "In", "Se", "Se", "In", "In", "Se", "Se", "In", "In", "Se", "Se", "Se", "Se", "Se", "Se", "Nb", "Nb", "Nb", "Nb", "Se", "Se", "Se", "Se", "Se", "Se", "Se", "Se", "Nb", "Nb", "Nb", "Nb", "Se", "Se", "Se", "Se"], "positions_A": [[-9.907, 3.509, 24.075], [-9.907, 3.508, 21.286], [-9.9, 5.819, 25.359], [-9.925, 5.834, 20.03], [-5.903, 3.51, 24.108], [-5.904, 3.509, 21.33], [-5.9, 5.833, 25.361], [-5.9, 5.804, 20.027], [-7.903, 6.982, 24.076], [-7.904, 6.982, 21.286], [-7.913, 9.289, 25.364], [-7.889, 9.303, 20.022], [-0.01, 3.485, 16.619], [-2.986, 1.741, 16.618], [0.005, 0.001, 16.722], [-3.005, -1.75, 16.626], [-0.952, 1.669, 14.985], [-4.002, -0.003, 14.986], [-0.966, 5.282, 14.986], [-4.084, 3.469, 14.986], [-0.01, 3.476, 13.353], [-2.994, 1.746, 13.353], [0.004, 0.0, 13.268], [-2.998, -1.746, 13.35], [-5.009, -1.735, 10.304], [-2.004, 0.0, 10.304], [-5.009, 1.735, 10.304], [-2.004, 3.47, 10.304], [-1.002, 1.735, 8.652], [-4.007, 0.0, 8.652], [-1.002, 5.205, 8.652], [-4.007, 3.47, 8.652], [-5.009, -1.735, 6.98], [-2.004, 0.0, 6.98], [-5.009, 1.735, 6.98], [-2.004, 3.47, 6.98]]}}], "notes_on_the_results": {"notes": ["the contact's top layer has distorted, by up to 0.08 Å, as in a charge density wave that fits this cell or by the sheet's pull, while the slab's bottom was held flat, so the barriers and the step in the vacuum level include any change that this makes in the contact"]}, "run_times": ["starting structure from the learned potential PET-MAD (36 atoms): 18 s on 16 vCPUs (Intel Xeon).", "r²SCAN+rVV10 relaxation in our DFT code (36 atoms): 448 s on 16 vCPUs (Intel Xeon).", "r²SCAN+rVV10 single point in our DFT code (36 atoms): 132 s on 16 vCPUs (Intel Xeon).", "r²SCAN+rVV10 single points on the whole and its two parts in our DFT code (36 atoms): 80 s on 16 vCPUs (AMD EPYC)."]}